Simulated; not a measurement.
{"property": "core-level binding energies and their shifts (XPS)", "surface": "bare NiSi(010), in the setting Pnma, whose b is the shortest axis", "species": "GeH4 (germane), after a reaction on the surface. It is split into GeH3 (bonded to the surface's Ni and Si) and H (bonded to the surface's Si). Within the adsorbate 1 Ge–H bond opened.", "structure_from": "r²SCAN+rVV10 in our DFT code relaxed it, after a search with a learned potential. That search was for the whole adsorbate and met this product on the way, so other products may lie lower, and the barrier to it wasn't calculated. In that functional it lies at -1.79 eV from the clean slab and the free adsorbate.", "series": ["Core levels of the products of the adsorption of the hydrides of Ge, As, Se and Br on bare NiSi(010), in the setting Pnma, whose b is the shortest axis, changing the element", "Core levels of the products of the adsorption of the compounds MH4 on bare NiSi(010), in the setting Pnma, whose b is the shortest axis, changing the central atom M", "Core levels of the products of the adsorption of GeH4 on bare silicides and aluminides, changing the compound"], "slab": "The slab was cut from the bulk crystal, with 5 atomic layers. The lowest 2 are held at the bulk's places. Here its cell has 40 Ni, 40 Si, Ge and 4 H in all, on 1.13 nm², which makes 0.89 of the added species per nm². This five-layer slab takes a (1×2) distortion of up to 0.5 Å, which is calculated and not a measured one, and an adsorbate can change it. The clean face is metastable, as a rearranged form of a slab of 80 atoms lies about 0.1 eV lower in r²SCAN+rVV10.", "definition": "A binding energy is the energy that takes one electron out of that atom's core shell, with the other electrons relaxed and the nuclei held, as in the main line of an X-ray photoelectron spectrum (XPS). It counts from the Fermi level. For a shift from a gas, the clean face's work function is added. A shift is this line less the other, so that a positive one is a higher binding energy. Its initial-state part is the change in the depth of the shell's Kohn–Sham level without a hole, and its final-state part is the rest, which is negative where the hole is better screened. Satellites, multiplets and vibrations are left out.", "method": "Plane-wave PAW DFT in VASP 6.6.1, in r²SCAN, RPBE and PBEsol, all on that one structure, with a cutoff of 450 eV, real-space projectors, Gaussian smearing of 0.15 eV, a shifted 3×3 mesh, and the Coulomb kernel cut off across the vacuum. The PAW files are Ni, Si_GW, Ge_d and H. Each energy is the difference of two self-consistent total energies, with and without the hole (ΔSCF). The hole is spherical and has no spin, and the rest of the core is frozen. The runs have no spin. The electron goes to the Fermi level. Our own classical correction, for a charge and its mirror image with the calculated dipole, takes out the repulsion of the hole's periodic images. Ge's 3d shell is in the valence, so a hole in its 3p shell stands in for one in 3d. Charges are Bader's, from critic2, and count the hole's own. They're only a rough guide to a shift, since a hole makes its atom's basin swell, and the border between two atoms of one element moves easily. So a species' gain of Bader electrons overstates what the hole draws from the slab, most of all where its atom is bonded to the surface. A bond here is a distance within about 0.4 Å of the sum of two covalent radii.", "scale": "The calculation gives only differences, so each functional is made to match one measured line of each element, which no shift depends on: Ge 3d5/2 at 36.85 eV in GeH4 gas (our estimate from the unresolved doublet's 36.9 eV in Perry and Jolly, 1973, on a later calibration); Ni 2p3/2 at 852.8 eV from the Fermi level in NiAl (as given by Hsu et al., 1988); Si 2p3/2 at 107.1 eV in SiH4 gas (our estimate from the 107.3 eV that Ozaki et al., 2016 give for Si 2p, which we take for the doublet's centre).", "known_errors": "Our lab check was on faces of metals, clean and with atoms or small molecules. r²SCAN missed 19 measured shifts of the substrate's own top atoms by 0.07 eV on average, or 20% of their mean size (RPBE by 0.06 eV and PBEsol by 0.06 eV), and by 0.1 at most, and had the right sign in 15 of the 15 of 0.2 eV or more. It missed 34 binding energies by 0.20 eV on average, or 0.05% (RPBE by 0.26 eV and PBEsol by 0.27 eV), and by 0.7 at most. In a change of those from one species or surface to another it missed by 0.29 eV, or 23% of the changes' mean size. That met our own marks. It had no case like this one, with such a species on this sort of substrate, so these values' errors may be larger. The scale of Ni is set in a metallic crystal, and carries over to other materials less well. On such scales r²SCAN's binding energies of gases were off from measurements by -0.1 to +0.1 eV for Sn, -1.2 to -0.3 eV for Ti, -1.1 to -0.3 eV for Cr, +0.3 to +0.4 eV for Fe and +0.2 to +0.9 eV for Co (at most 0.3%), and no other element was tested. A distance between such a line and another element's has that error too, and shifts between like compounds should be surer. On the molecules by which we chose the PAW files, r²SCAN's shifts differed on average from those of all-electron PySCF, whose whole core relaxes, by 0.04 eV for Ge (1%; 5 molecules; 0.10 eV in the final-state part alone), 0.08 eV for Ni (8%; 3 molecules; 0.23 eV in the final-state part alone) and 0.18 eV for Si (7%; 6 molecules; 0.11 eV in the final-state part alone). In tests on Al, Cu or Ru, a line moved by 0.02 eV on average and 0.07 at most with the holes twice as far apart, at the same coverage (6 holes, in PBEsol); by 0.01 eV on average and 0.02 at most with a finer k-mesh (6 holes, in PBEsol); by 0.04 eV on average and 0.14 at most with a cutoff of 600 eV and exact projectors (6 holes, in r²SCAN). At the top of a tall species the holes' distance moved one by 0.11 eV. No thicker slab of a metal was tested. No shift of a surface species from a free molecule was checked against measurements, and such a one also has the error of the face's vacuum level. The lines are for this coverage, and include the field of the species in the other cells. In three PBEsol tests outside metals, a quarter of the coverage moved a line by 0.14 to 0.37 eV, or 14 to 27% of the species' change to the vacuum level. A line also depends on its structure: bonds 0.02 Å shorter moved one molecule's Hf 4f by 0.22 eV.", "substrate": {"about": "Its own lines are of a hole in a supercell of 96 atoms of the bulk crystal, at the slab's calculated lattice. The scales' crystals have lattices of their own, so even a pure metal's line can differ a little from the one that sets its scale.", "binding_energy_eV": {"Ni 2p3/2": {"r²SCAN": 853.74, "RPBE": 853.68, "PBEsol": 853.66}, "Si 2p3/2": {"r²SCAN": 99.57, "RPBE": 99.68, "PBEsol": 99.77}}, "clean_face's_work_function_eV": {"r²SCAN": 4.72, "RPBE": 4.54, "PBEsol": 4.73}, "work_function_with_the_species_in_r²SCAN_eV": 4.47}, "lines": [{"line": "Ge 3d5/2", "atom": "Ge1", "which_is": "Ge in GeH3, bonded to 3 H, and to Si and 2 Ni of the surface", "atoms_like_it_with_itself": 1, "bond_lengths_ang": {"H": [1.53, 1.67, 1.73], "surface Si": [2.38], "surface Ni": [2.41, 2.6]}, "height_over_the_clean_face's_outermost_heavy_atom_ang": 1.8, "binding_energy_eV": {"r²SCAN": 29.78, "RPBE": 29.84, "PBEsol": 29.81}, "shifts": [{"from": "free GeH4's Ge bonded to 4 H", "eV": {"r²SCAN": -2.35, "RPBE": -2.47, "PBEsol": -2.31}, "initial-state_part_in_r²SCAN_eV": 1.18, "final-state_part_in_r²SCAN_eV": -3.53}], "in_r²SCAN": {"bader_charge_without_and_with_the_hole_e": [0.63, 0.37], "species'_gain_of_bader_electrons_with_the_hole": 0.98, "correction_for_the_hole's_images_already_included_eV": 0.0}}, {"line": "Ni 2p3/2", "atom": "Ni2", "which_is": "surface Ni bonded to H and 4 Si, and to Ge of the species", "atoms_like_it_with_itself": 1, "bond_lengths_ang": {"H": [1.67], "Si": [2.24, 2.26, 2.32, 2.41], "species Ge": [2.6]}, "height_over_the_clean_face's_outermost_heavy_atom_ang": 0.1, "binding_energy_eV": {"r²SCAN": 853.2, "RPBE": 853.16, "PBEsol": 853.16}, "shifts": [{"from": "the substrate's own line", "eV": {"r²SCAN": -0.54, "RPBE": -0.52, "PBEsol": -0.5}, "initial-state_part_in_r²SCAN_eV": -0.53, "final-state_part_in_r²SCAN_eV": -0.01}], "in_r²SCAN": {"bader_charge_without_and_with_the_hole_e": [-0.41, -0.03], "correction_for_the_hole's_images_already_included_eV": 0.0}}, {"line": "Si 2p3/2", "atom": "Si3", "which_is": "surface Si bonded to 4 Ni and Si, and to Ge of the species", "atoms_like_it_with_itself": 1, "bond_lengths_ang": {"Ni": [2.27, 2.33, 2.38, 2.65], "Si": [2.48], "species Ge": [2.38]}, "height_over_the_clean_face's_outermost_heavy_atom_ang": 0.1, "binding_energy_eV": {"r²SCAN": 99.38, "RPBE": 99.45, "PBEsol": 99.59}, "shifts": [{"from": "the substrate's own line", "eV": {"r²SCAN": -0.19, "RPBE": -0.22, "PBEsol": -0.18}, "initial-state_part_in_r²SCAN_eV": -0.11, "final-state_part_in_r²SCAN_eV": -0.08}], "in_r²SCAN": {"bader_charge_without_and_with_the_hole_e": [0.38, -0.52], "correction_for_the_hole's_images_already_included_eV": 0.0}}, {"line": "Si 2p3/2", "atom": "Si4", "which_is": "surface Si bonded to H, 4 Ni and Si", "atoms_like_it_with_itself": 1, "bond_lengths_ang": {"H": [1.5], "Ni": [2.27, 2.39, 2.45, 2.46], "Si": [2.46]}, "height_over_the_clean_face's_outermost_heavy_atom_ang": 0.1, "binding_energy_eV": {"r²SCAN": 99.17, "RPBE": 99.27, "PBEsol": 99.36}, "shifts": [{"from": "the substrate's own line", "eV": {"r²SCAN": -0.4, "RPBE": -0.41, "PBEsol": -0.4}, "initial-state_part_in_r²SCAN_eV": -0.48, "final-state_part_in_r²SCAN_eV": 0.08}], "in_r²SCAN": {"bader_charge_without_and_with_the_hole_e": [0.84, -0.08], "correction_for_the_hole's_images_already_included_eV": 0.0}}, {"line": "Ni 2p3/2", "atom": "Ni5", "which_is": "surface Ni bonded to H and 5 Si, and to Ge of the species", "atoms_like_it_with_itself": 1, "bond_lengths_ang": {"H": [1.6], "Si": [2.31, 2.37, 2.45, 2.64, 2.65], "species Ge": [2.41]}, "height_over_the_clean_face's_outermost_heavy_atom_ang": 0.2, "binding_energy_eV": {"r²SCAN": 853.12, "RPBE": 853.09, "PBEsol": 853.11}, "shifts": [{"from": "the substrate's own line", "eV": {"r²SCAN": -0.62, "RPBE": -0.58, "PBEsol": -0.56}, "initial-state_part_in_r²SCAN_eV": -0.39, "final-state_part_in_r²SCAN_eV": -0.23}], "in_r²SCAN": {"bader_charge_without_and_with_the_hole_e": [-0.17, 0.13], "correction_for_the_hole's_images_already_included_eV": 0.0}}], "agreement_of_the_functionals": {"shifts_whose_sign_they_agree_on": 5, "shifts_whose_sign_they_disagree_on": 0, "their_mean_span": "0.06 eV, or 8% of the shifts' mean size"}, "clean_face's_top_atoms'_binding_energies_in_r²SCAN_eV": ["Si bonded to 4 Ni and Si, 0.0 Å deep: 98.99", "Ni bonded to 4 Si, 0.0 Å deep: 852.90", "Si bonded to 5 Ni, 0.0 Å deep: 99.49", "Ni bonded to 5 Si, 0.1 Å deep: 852.82", "Ni bonded to 6 Si, 1.4 Å deep: 853.49", "Si bonded to 6 Ni and Si, 1.7 Å deep: 99.35", "Ni bonded to 6 Si, 2.0 Å deep: 853.55"], "structure": {"about": "In Å, with z along the outward normal. The atoms with lines are numbered, and the rest of the species and the slab's nearest atoms follow.", "cell_ang": [[10.179, 0.0, 0.0], [0.0, 11.095, 0.0], [0.0, 0.0, 20.0]], "atoms": ["Ge1 0.00 0.00 0.00", "Ni2 1.87 -0.64 -1.68", "Si3 -1.39 0.87 -1.73", "Si4 1.11 3.42 -1.68", "Ni5 -0.59 -1.66 -1.65", "H 1.66 0.03 -0.17", "H -0.56 -1.64 -0.05", "H -0.12 0.07 1.53", "H 1.50 2.83 -0.36", "Si 3.63 0.75 -1.87", "Si 2.89 -1.62 -3.46", "Ni -3.11 -0.62 -1.82", "Ni -0.59 4.91 -1.84", "Si 1.30 -2.97 -1.88", "Si 0.40 0.17 -3.28", "Ni -0.46 2.43 -3.19", "Si -2.10 -1.60 -3.48", "Ni -3.02 1.86 -3.16", "Ni 1.98 5.70 -1.93", "Si -1.34 -3.98 -1.82", "Ni 2.05 1.80 -3.28", "Si 2.93 4.02 -3.24", "Ni -0.43 -3.07 -3.72", "Ni 4.53 -1.37 -1.93", "Si 0.41 5.91 -3.51", "Si -1.40 1.32 -5.01", "Si 1.12 2.96 -5.03", "Ni 1.99 -0.21 -5.07", "Si 6.32 -2.85 -1.84", "Ni -0.57 -0.89 -5.10"]}, "run_times": ["the ground state of a slab in VASP, in PBEsol and then RPBE and then r²SCAN (85 atoms): 1,726 s on 16 vCPUs (AMD EPYC).", "a core hole of a slab in VASP, in PBEsol and then RPBE and then r²SCAN, 5 runs (85 atoms): 1,218 to 1,903 s each on 16 vCPUs (AMD EPYC, Intel Xeon)."]}